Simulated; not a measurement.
{"formula": "Sc2SnO2", "space_group": "I4/mmm", "property": "vacancy", "of": {"defect": "Sn vacancy", "charge": 0}, "method": {"name": "r²SCAN supercell, relaxed in a fixed cell", "program": "dft", "known_error": "In 25 pure metals the vacancy's energy was 0.3 eV from the measured one on average and up to 1.1 eV off; no alloy or metallic compound was checked, and of magnetic compounds only two oxides, whose O vacancies were 0.3 and 0.9 eV too high."}, "notes": ["It is in a supercell of 60 atoms that repeats every 10.1 Å.", "In the compound the chemical potential of Sn is at most its element's, and wherever it is lower, the vacancy costs less by as much.", "The values leave out spin–orbit coupling."], "caution": "Some of these results are doubtful; see the notes after them.", "structure": {"cell": {"a": 3.577, "c": 13.345}, "sites": [["Sc", "4e", 0, 0, 0.3259], ["Sn", "2a", 0, 0, 0], ["O", "4d", 0, 0.5, 0.25]], "relaxed_in": "r²SCAN", "starting_structure": "a calculated one from the Alexandria database"}, "values": {"formation_energy_with_its_atom_put_in_its_element_eV": 0.88, "the_same_with_no_atom_moved_eV": 1.37, "element_as": "grey Sn (space group Fd-3m)", "change_of_net_moment_muB": 0.0}, "ground_state": {"method": "r²SCAN", "program": "dft", "energy_above_hull_meV_per_atom": 82, "magnetic_order": "none"}, "notes_on_the_results": {"notes": ["The energy with no atom moved is rough, since it adds the gain by relaxing as found on the relaxation's coarser k-points.", "Relaxing moves the nearest atoms: 8 Sc by 0.02 Å outwards; 4 Sn by 0.14 Å outwards; 8 O by 0.17 Å inwards.", "The final run's finer k-points raised the vacancy's energy by 0.10 eV, which is included. One Sn lies 7.1 Å away, about as far as the supercell reaches, yet its bond to one Sn, which is 7.1 Å from the defect, goes from 3.58 to 3.47 Å. So the distortion may be that of the defect and its copies together, and a lone one's may differ. A learned potential (PET-OMat) gave DFT its first guess, and found no other low minimum by pushing the atoms around this vacancy."]}, "run_times": {"this_property": ["The learned potential PET-OMat, relaxations of a supercell with a vacancy (59 atoms, 1 defect position): 43 s on 16 vCPUs (AMD EPYC).", "r²SCAN relaxation in a fixed cell, 2 runs (3×3×3 k-mesh): 26 s (60 atoms, 5 steps) and 29 s (59 atoms, 4 steps) on 16 vCPUs (AMD EPYC).", "r²SCAN single point, 4 runs (59 atoms): from 18 s (3×3×3 k-mesh) to 63 s (144 k-points) on 16 vCPUs (AMD EPYC), summing to 2.7 min.", "r²SCAN single point, 2 runs (5 atoms): 10 s (1,728 k-points) and 11 s (324 k-points) on 4 vCPUs (Intel Xeon).", "Together these used 71 vCPU-minutes.", "Its runs, timed or not, include those on the perfect crystal, but not any shared ones behind its element's energy."]}}